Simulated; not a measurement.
{"series": "Permittivity and gap: anatase TiO₂ with n times 1 Ga for Ti and 1 interstitial Li, in the lowest arrangement found, stress-free", "what_changes": "the share", "about": "These values are gathered from the members' own records, and the series may have further members that aren't given here. A pair of members is compared in the methods that have both. The methods disagree on it if two put it in opposite orders, each by more than any stated margin, and it's otherwise too close to tell if one is within that margin. Signs are counted likewise. A percentage is null where the mean size is within the margin. Agreement between methods doesn't show that they're right.", "quantities": [{"quantity": "1000 over the mean static permittivity", "methods_and_checks": [{"for": ["n = 0"], "about": "DFT in VASP at 0 K, in small ordered cells, from structures that the learned potential PET-MAD proposed. Each functional has its own relaxations. A ferroelectric cell's permittivity is that of one frozen domain. So a dopant or strain that makes it more polar can lower it here, and yet raise it at room temperature, by bringing the Curie point nearer. No such permittivity has a check against measurements. Of the checks against measurements that bear on such cells, r²SCAN+rVV10 passed 1 and missed 2, as the members' records say."}, {"for": ["n = 1 in 16 formula units, Ti₁₅GaLiO₃₂", "n = 1 in 8 formula units, Ti₇GaLiO₁₆", "n = 2 in 8 formula units, Ti₆Ga₂Li₂O₁₆"], "about": "DFT in VASP at 0 K, in small ordered cells, from structures that the learned potential PET-MAD proposed. Each functional has its own relaxations. A ferroelectric cell's permittivity is that of one frozen domain. So a dopant or strain that makes it more polar can lower it here, and yet raise it at room temperature, by bringing the Curie point nearer. No such permittivity has a check against measurements. Of the checks against measurements that bear on such cells, r²SCAN+rVV10 passed 1 and missed 3, as the members' records say. It missed the check of changes with doping and alloying. A doped cell is one arrangement in one shape of cell, either of which can decide the sign of a change."}], "members": [{"member": "n = 0", "r²SCAN+rVV10": 21.0, "PBEsol": 19.3, "LDA": 22.4}, {"member": "n = 1 in 16 formula units, Ti₁₅GaLiO₃₂", "r²SCAN+rVV10": 20.6, "PBEsol": 18.6, "LDA": 22.5}, {"member": "n = 1 in 8 formula units, Ti₇GaLiO₁₆", "note": "As the cell repeats, its added Ga and Li atoms form endless rows of sites under 4 Å apart.", "r²SCAN+rVV10": 16.9, "PBEsol": 14.1, "LDA": 20.1}, {"member": "n = 2 in 8 formula units, Ti₆Ga₂Li₂O₁₆", "note": "As the cell repeats, its added Ga and Li atoms form endless rows of sites under 4 Å apart.", "r²SCAN+rVV10": 19.6, "PBEsol": 16.7, "LDA": 23.3}], "agreement": {"margin": 0.4, "all methods": {"on_each_member's_sign": {"agree": 4, "disagree": 0}, "on_each_pair's_order": {"agree": 3, "disagree": 2, "too_close_to_tell": 1}}, "PBEsol against r²SCAN+rVV10": {"on_each_member's_sign": {"agree": 4, "disagree": 0}, "on_each_pair's_order": {"agree": 5, "disagree": 0, "too_close_to_tell": 1}, "mean_difference": -2.35, "mean_absolute_difference_as_percent_of_the_mean_size": 12.0, "mean_absolute_difference_in_changes_between_members_as_percent_of_their_mean_size": 33.1}, "LDA against r²SCAN+rVV10": {"on_each_member's_sign": {"agree": 4, "disagree": 0}, "on_each_pair's_order": {"agree": 3, "disagree": 2, "too_close_to_tell": 1}, "mean_difference": 2.55, "mean_absolute_difference_as_percent_of_the_mean_size": 13.1, "mean_absolute_difference_in_changes_between_members_as_percent_of_their_mean_size": 61.7}}}, {"quantity": "the permittivity between fields of ±1 MV/cm along the most polarisable axis", "methods_and_checks": [{"for": ["n = 0"], "about": "DFT in VASP at 0 K, in small ordered cells, from structures that the learned potential PET-MAD proposed. Each functional has its own relaxations. Of the checks against measurements that bear on such cells, r²SCAN+rVV10 passed none and missed 1, as the members' records say."}, {"for": ["n = 1 in 16 formula units, Ti₁₅GaLiO₃₂", "n = 1 in 8 formula units, Ti₇GaLiO₁₆", "n = 2 in 8 formula units, Ti₆Ga₂Li₂O₁₆"], "about": "DFT in VASP at 0 K, in small ordered cells, from structures that the learned potential PET-MAD proposed. Each functional has its own relaxations. Of the checks against measurements that bear on such cells, r²SCAN+rVV10 passed none and missed 1, as the members' records say. A doped cell is one arrangement in one shape of cell, either of which can decide the sign of a change."}], "members": [{"member": "n = 0", "r²SCAN+rVV10": 57.3, "PBEsol": 62.6, "LDA": 53.1}, {"member": "n = 1 in 16 formula units, Ti₁₅GaLiO₃₂", "r²SCAN+rVV10": 58.1, "PBEsol": 64.5, "LDA": 52.4}, {"member": "n = 1 in 8 formula units, Ti₇GaLiO₁₆", "note": "As the cell repeats, its added Ga and Li atoms form endless rows of sites under 4 Å apart.", "r²SCAN+rVV10": 68.7, "PBEsol": 78.0, "LDA": 58.6}, {"member": "n = 2 in 8 formula units, Ti₆Ga₂Li₂O₁₆", "note": "As the cell repeats, its added Ga and Li atoms form endless rows of sites under 4 Å apart.", "r²SCAN+rVV10": 76.6, "PBEsol": 87.4, "LDA": 60.8}], "agreement": {"margin": 1.8, "all methods": {"on_each_member's_sign": {"agree": 4, "disagree": 0}, "on_each_pair's_order": {"agree": 5, "disagree": 0, "too_close_to_tell": 1}}, "PBEsol against r²SCAN+rVV10": {"on_each_member's_sign": {"agree": 4, "disagree": 0}, "on_each_pair's_order": {"agree": 5, "disagree": 0, "too_close_to_tell": 1}, "mean_difference": 7.95, "mean_absolute_difference_as_percent_of_the_mean_size": 12.2, "mean_absolute_difference_in_changes_between_members_as_percent_of_their_mean_size": 28.3}, "LDA against r²SCAN+rVV10": {"on_each_member's_sign": {"agree": 4, "disagree": 0}, "on_each_pair's_order": {"agree": 5, "disagree": 0, "too_close_to_tell": 1}, "mean_difference": -8.95, "mean_absolute_difference_as_percent_of_the_mean_size": 13.7, "mean_absolute_difference_in_changes_between_members_as_percent_of_their_mean_size": 57.2}}}, {"quantity": "the gap, in eV", "methods_and_checks": [{"for": ["n = 0"], "about": "DFT in VASP at 0 K, in small ordered cells, from structures that the learned potential PET-MAD proposed. Each functional has its own relaxations, but for the hybrids and any G₀W₀, which are on the r²SCAN+rVV10 structures. Of the checks against measurements that bear on such cells, HSE06 passed 1 and missed none, as the members' records say."}, {"for": ["n = 1 in 16 formula units, Ti₁₅GaLiO₃₂", "n = 1 in 8 formula units, Ti₇GaLiO₁₆", "n = 2 in 8 formula units, Ti₆Ga₂Li₂O₁₆"], "about": "DFT in VASP at 0 K, in small ordered cells, from structures that the learned potential PET-MAD proposed. Each functional has its own relaxations, but for the hybrids and any G₀W₀, which are on the r²SCAN+rVV10 structures. Of the checks against measurements that bear on such cells, HSE06 passed 1 and missed none, as the members' records say. A doped cell is one arrangement in one shape of cell, either of which can decide the sign of a change."}], "members": [{"member": "n = 0", "r²SCAN+rVV10": 2.55, "PBEsol": 2.14, "LDA": 2.11, "HSE06": 3.69, "dielectric-dependent hybrid": 3.5, "G₀W₀": 3.91}, {"member": "n = 1 in 16 formula units, Ti₁₅GaLiO₃₂", "r²SCAN+rVV10": 2.52, "PBEsol": 2.13, "LDA": 2.1, "HSE06": 3.67, "dielectric-dependent hybrid": 3.53}, {"member": "n = 1 in 8 formula units, Ti₇GaLiO₁₆", "note": "As the cell repeats, its added Ga and Li atoms form endless rows of sites under 4 Å apart.", "r²SCAN+rVV10": 2.42, "PBEsol": 2.03, "LDA": 2.01, "HSE06": 3.57, "dielectric-dependent hybrid": 3.48}, {"member": "n = 2 in 8 formula units, Ti₆Ga₂Li₂O₁₆", "note": "As the cell repeats, its added Ga and Li atoms form endless rows of sites under 4 Å apart.", "r²SCAN+rVV10": 2.47, "PBEsol": 2.1, "LDA": 2.07, "HSE06": 3.62, "dielectric-dependent hybrid": 3.63}], "agreement": {"margin": 0.02, "all methods": {"on_each_member's_sign": {"agree": 4, "disagree": 0}, "on_each_pair's_order": {"agree": 2, "disagree": 3, "too_close_to_tell": 1}}, "PBEsol against r²SCAN+rVV10": {"on_each_member's_sign": {"agree": 4, "disagree": 0}, "on_each_pair's_order": {"agree": 5, "disagree": 0, "too_close_to_tell": 1}, "mean_difference": -0.39, "mean_absolute_difference_as_percent_of_the_mean_size": 15.7, "mean_absolute_difference_in_changes_between_members_as_percent_of_their_mean_size": 27.3}, "LDA against r²SCAN+rVV10": {"on_each_member's_sign": {"agree": 4, "disagree": 0}, "on_each_pair's_order": {"agree": 5, "disagree": 0, "too_close_to_tell": 1}, "mean_difference": -0.418, "mean_absolute_difference_as_percent_of_the_mean_size": 16.8, "mean_absolute_difference_in_changes_between_members_as_percent_of_their_mean_size": 29.5}, "HSE06 against r²SCAN+rVV10": {"on_each_member's_sign": {"agree": 4, "disagree": 0}, "on_each_pair's_order": {"agree": 5, "disagree": 0, "too_close_to_tell": 1}, "mean_difference": 1.15, "mean_absolute_difference_as_percent_of_the_mean_size": 46.1, "mean_absolute_difference_in_changes_between_members_as_percent_of_their_mean_size": 6.8}, "dielectric-dependent hybrid against r²SCAN+rVV10": {"on_each_member's_sign": {"agree": 4, "disagree": 0}, "on_each_pair's_order": {"agree": 2, "disagree": 3, "too_close_to_tell": 1}, "mean_difference": 1.04, "mean_absolute_difference_as_percent_of_the_mean_size": 42.0, "mean_absolute_difference_in_changes_between_members_as_percent_of_their_mean_size": 154.5}}}]}